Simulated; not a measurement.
{"property": "capture of carriers at a defect's level", "host": "4H-SiC", "formula": "SiC", "space_group": "P6_3mc", "defect": "O on a site of C next to Si on a site of C", "symbol": "O_C–Si_C", "level": "(+2/+1)", "lies_on": "the hexagonal site of C and the quasi-cubic site of C", "series": ["Capture at the levels of O_C–Si_C in 4H-SiC", "Capture at the (+2/+1) level of O_C in 4H-SiC, alone and with a neighbouring defect", "Capture at the (+2/+1) level of Si_C in 4H-SiC, alone and with a neighbouring defect"], "method": "Every value is calculated by DFT, and not measured, in our plane-wave PAW DFT code. Each is under its method's name: the screened hybrid HSE06; DD-r²SCAN, which is r²SCAN with a share of 1/ε∞ = 0.151 of unscreened exact exchange; the middle-range hybrid HISS; or plain r²SCAN, whose gap is too narrow. The cell has 160 sites, on r²SCAN's lattice, with a shifted 2×2×2 k-mesh and smooth cutoffs centred on 510 eV (HSE06 and HISS) and 540 eV (DD-r²SCAN and r²SCAN). Each charge's start came from a search of many sites, shapes and spins in r²SCAN and HSE06, on an earlier build. HSE06 relaxed those starts. To find two states that a downhill path joins, one charge's structure is then given the other charge and relaxed. Each method relaxed both states at those spins, and followed each along the line through the minima, with closed shells kept unpolarised. Lower electronic states were searched for at both minima's structures, and not at the other points. The points take a looser SCF tolerance than the default, which moved a test's energy by under 0.2 meV. Where the carrier leaves its orbital on the defect, the difference of the two curves is extended as a straight line. Levels have Kumagai and Oba's correction (Phys. Rev. B 89, 195205), and count from that method's own band edges. The ions beyond the cell are added, as a second vibration that a point charge displaces, to the relaxation energies, Huang–Rhys factors, light, barriers and cross-sections. Cross-sections follow Alkauskas, Yan and Van de Walle (Phys. Rev. B 90, 075202), on each method's anharmonic curves. All take HSE06's electron–phonon coupling with the bands within 26 meV of the edge, uncorrected for the cell's charge, and a point charge's Sommerfeld factor at HSE06's harmonic mean mass. That analysis is by our own code. There is no spin–orbit coupling, dispersion term, vibrational entropy or narrowing of the gap by vibrations.", "lab_check": {"result": "This kind missed most of the marks that were set before it was compared with measurements. Only its levels passed. The figures are HSE06's, mostly for Si, Ge and GaN, and no gate oxide or silicon nitride was checked.", "levels": "Passed in HSE06 and DD-r²SCAN, and missed in the other two. 55 of 57 were found, and missed by 0.13 eV on average (10% of the gap), and by up to 0.67. DD-r²SCAN's missed by 0.13, HISS's by 0.18 and r²SCAN's by 0.28. Differences within a host missed by 0.14 eV, which is 90% of their mean size, though those over 0.2 eV had the right sign in 93% of pairs. The only three in oxides (Ga₂O₃ and ZnO) were all about 0.4 eV too shallow (34 to 71% of their depth). HSE06's gaps of GaN and AlN are 8% too narrow, and the other hybrids' 5 to 16% too wide. Oxides' gaps may be further off.", "relaxation_energies": "Missed. 20 were too large by 0.17 eV on average (53% of the measured mean), as an offset and not a factor, and the other hybrids' were larger still. In GaN about 0.07 eV of that comes from how the measured ones are defined. Changes within a host were good to 28%, and those over 0.1 eV had the right sign in 96% of pairs. Ten phonon energies were 37% too low, largely as they leave out the ions beyond the cell.", "light": "Missed. All 16 energies were too low, by 0.45 eV on average (17%; DD-r²SCAN's missed by 12% and HISS's by 11%) and by up to 1.3 in ZnO, though changes over 0.2 eV within a host all had the right sign. Ten widths in GaN were within 11% on average, but their order was unreliable.", "cross_sections": "Missed badly. 30 of 44 got a value. The 16 that release under three times their relaxation energy were off by a median factor of 10, and by up to 10⁵. The other 14 were off by a median factor of about 6,000, and by up to 10¹⁰ or more, nearly all too low, as were all 7 at attractive centres.", "barriers": "Missed. The cross-sections' own had a value for only 11, which missed by 0.02 eV on average, or as much as their size. Of the 16 classical barriers on the curves, 8 were under 0.1 eV, and the rest were 0.12 to 2.3 eV. So a high barrier or a small cross-section here doesn't show that the real capture is slow."}, "known_error": "A random sample, of 69 levels of 25 defects, was repeated in HSE06 in a cell about twice as large, at one k-point. In gaps over 2 eV the levels moved by 0.3% of the gap on average, the relaxation energies by 1.5% of their mean and the barriers by 5% of theirs. In narrower gaps those were 1.3%, 7% and 27%, the last mostly in a few cases. Cross-sections typically moved under twofold, but at worst by over 10⁵ (in Ge). By the later, fuller set of those repeats, about one in nine distances between the minima, and one in seven Huang–Rhys factors, moved by 10% or more. Searching 26 crossings in all coordinates changed their barriers by about 20% of their mean, and lowered 5 by over 0.1 eV. In a small cell, VASP's HSE06 repeated 172 sums of the two relaxation energies to 0.3% of their mean in the wider gaps, and to 0.5% in the narrower. In one more it ended in another electronic state, and was 55% higher. A barrier that rests on an extended curve is rough. Searching 61 defects again, with three times the random moves, found a lower state at 7 of their 183 stable charges (4%).", "definitions": "Q is the mass-weighted distance along the straight line from the higher charge's minimum (x = 0) to the lower's (x = 1). A charge's relaxation energy is its energy at the other's structure above its own minimum. Its phonon energy is from the cell's curvature along Q about that minimum, and its Huang–Rhys factor counts the phonons in its relaxation. A barrier on the curves is the least classical energy at which the two states meet, with the carrier at its band's edge. Tunnelling or a crossing off the line can make a real activation energy far lower, and a repulsive centre's field adds to it. Marcus's is (released − λ)²/4λ, for the mean relaxation energy λ, where the two are within twofold. A capture is inverted if it releases more than the final charge's relaxation energy. Light's energies are vertical ones, between the level and that band's edge. They're given where they lie in the gap and both charges keep the carrier on the defect, and don't show that it glows. A width is at half height, for a Gaussian. It takes one vibration along the line for all those in the cell, and so is narrower than they would give wherever soft and stiff ones both take part. A cross-section is for direct capture by many phonons alone, into one final structure, and is the coefficient over √(3kT/m), with the density-of-states mass. It leaves out capture through excited or hydrogen-like states, other vibrations, Auger capture and light, so a real one can be far larger. The carrier is taken to be in its band, though many oxides trap holes by themselves. A host's atom between the sites, with an empty site beside it, has sometimes just swung aside by about 1 Å, with its bonds whole. A small v is a vacancy.", "notes_with_values_in_HSE06_unless_they_name_another_method": ["Some of these results are doubtful; see the notes after them."], "band_gap_eV": {"HSE06": 3.14, "DD-r²SCAN": 3.5, "HISS": 3.68, "r²SCAN": 2.61}, "level_above_valence_band_eV": {"HSE06": 1.74, "DD-r²SCAN": 1.81, "HISS": 2.03, "r²SCAN": 1.32}, "distance_between_the_minima_u½Å": {"HSE06": 1.47, "DD-r²SCAN": 1.45, "HISS": 1.44, "r²SCAN": 1.47}, "longest_move_of_an_atom_Å": {"HSE06": 0.3, "DD-r²SCAN": 0.29, "HISS": 0.28, "r²SCAN": 0.3}, "part_of_each_relaxation_energy_from_ions_beyond_the_cell_eV": 0.09, "states": [{"charge": 2, "net_spin_μB": 0, "structure_in_HSE06": "One O lies on a 4-fold site of C, with 4 Si at 1.87 to 2.44 Å. One Si lies on a 4-fold site of C, with 4 Si at 2.15 to 2.18 Å. Those two atoms are 3.23 Å apart.", "relaxation_energy_eV": {"HSE06": 0.61, "DD-r²SCAN": 0.65, "HISS": 0.71, "r²SCAN": 0.58}, "phonon_energy_meV": {"HSE06": 46, "DD-r²SCAN": 48, "HISS": 51, "r²SCAN": 45}, "Huang_Rhys_factor": {"HSE06": 12.0, "DD-r²SCAN": 12.0, "HISS": 13.0, "r²SCAN": 12.0}}, {"charge": 1, "net_spin_μB": 1, "structure_in_HSE06": "One O lies 0.56 Å from a 4-fold site of C, with 3 Si at 1.78 to 1.81 Å. One Si lies on a 4-fold site of C, with 4 Si at 2.15 to 2.20 Å. Those two atoms are 3.28 Å apart.", "relaxation_energy_eV": {"HSE06": 0.47, "DD-r²SCAN": 0.52, "HISS": 0.56, "r²SCAN": 0.47}, "phonon_energy_meV": {"HSE06": 43, "DD-r²SCAN": 46, "HISS": 48, "r²SCAN": 43}, "Huang_Rhys_factor": {"HSE06": 9.7, "DD-r²SCAN": 10.0, "HISS": 11.0, "r²SCAN": 9.6}}], "electron_capture": {"reaction": "O_C–Si_C(+2) + e⁻ → O_C–Si_C(+1)", "centre": "attractive", "energy_released_eV": {"HSE06": 1.4, "DD-r²SCAN": 1.69, "HISS": 1.65, "r²SCAN": 1.29}, "barrier_rests_on_an_extended_curve_in": "HISS", "barrier_on_the_curves_eV": {"HSE06": "not found, as the level stops moving", "DD-r²SCAN": "not found, as the level stops moving", "HISS": "0.9 to 1.6, by where the extension begins", "r²SCAN": "not found, as the level stops moving"}, "Marcus's_barrier_eV": {"HSE06": 0.34, "DD-r²SCAN": 0.52, "HISS": 0.41, "r²SCAN": 0.28}, "emitted_light_eV": {"HSE06": 0.92, "DD-r²SCAN": 1.17, "HISS": 1.09, "r²SCAN": 0.82}, "its_width_at_0_K_eV": {"HSE06": 0.33, "DD-r²SCAN": 0.35, "HISS": 0.36, "r²SCAN": 0.33}, "absorbed_light_that_frees_the_carrier_eV": {"HSE06": 2.01, "DD-r²SCAN": 2.34, "HISS": 2.36, "r²SCAN": 1.87}, "no_cross_section": "The curves give none."}, "hole_capture": {"reaction": "O_C–Si_C(+1) + h⁺ → O_C–Si_C(+2)", "centre": "repulsive", "energy_released_eV": {"HSE06": 1.74, "DD-r²SCAN": 1.81, "HISS": 2.03, "r²SCAN": 1.32}, "Marcus's_barrier_eV": {"HSE06": 0.67, "DD-r²SCAN": 0.64, "HISS": 0.77, "r²SCAN": 0.3}, "emitted_light_eV": {"HSE06": 1.14, "DD-r²SCAN": 1.16, "HISS": 1.32, "r²SCAN": 0.73}, "its_width_at_0_K_eV": {"HSE06": 0.43, "DD-r²SCAN": 0.45, "HISS": 0.48, "r²SCAN": 0.42}, "absorbed_light_that_frees_the_carrier_eV": {"HSE06": 2.22, "DD-r²SCAN": 2.34, "HISS": 2.59, "r²SCAN": 1.78}, "direct_multiphonon_cross_section_at_300_K_cm²": {"HSE06": 1e-21, "DD-r²SCAN": 1e-21, "HISS": 1.7e-22, "r²SCAN": 2.1e-19}, "its_range_among_the_hybrids_in_decades": 0.8, "in_HSE06": {"coupling_eV_per_u½Å": 0.037, "coupling_taken_at": "O_C–Si_C(+2)", "Sommerfeld_factor_at_300_K": 0.0028, "coefficient_at_300_K_cm³_per_s": 9.3e-15, "cross_section_cm²": {"150 K": 5.8e-23, "450 K": 7.9e-21}, "its_activation_energy_near_300_K_eV": 0.12}}, "agreement_between_methods": {"the_level_lies": {"in the gap's upper half": "HSE06, DD-r²SCAN, HISS and r²SCAN"}, "the_electron's_capture_is": {"inverted": "HSE06, DD-r²SCAN, HISS and r²SCAN"}, "the_hole's_capture_is": {"inverted": "HSE06, DD-r²SCAN, HISS and r²SCAN"}, "range_of_λ_among_the_hybrids_as_percent_of_its_mean": 16}, "atoms_in_HSE06": {"orbital_that_takes_the_carrier": "By Löwdin's projections at x = 0.5 and one k-point, which can make like atoms differ, it has 50% on Si8 (mostly p) and 6% on O1 (mostly s), and 10% on the half of the atoms that is furthest from the defect.", "bonds_and_near_distances_that_change_most_Å_from_+2_to_+1": ["Si3–O1 1.874 → 1.782", "Si4–O1 1.875 → 1.812", "Si2–O1 1.874 → 1.812", "Si11–C3 1.936 → 1.885", "Si9–C2 1.900 → 1.850", "Si10–C1 1.900 → 1.850"], "columns": "atom | place at x = 0, in Å from the defect's middle | move to x = 1, in Å | moments at x = 0 and 1, in μB", "nearest_atoms": ["O1 | 0.89 0.51 1.25 | 0.24 0.14 -0.10 | 0.00 0.08", "Si1 | -0.89 -0.51 -1.25 | 0.03 0.01 0.05 | 0.00 0.02", "Si2 | 0.70 2.26 1.90 | 0.03 0.00 -0.02 | 0.00 0.02", "Si3 | 0.89 0.52 -0.63 | 0.04 0.02 0.01 | 0.00 0.03", "Si4 | 2.31 -0.53 1.90 | 0.01 0.02 -0.02 | 0.00 0.02", "Si5 | -2.66 0.50 -0.58 | 0.00 0.00 0.02 | 0.00 0.01", "Si6 | -0.90 -2.55 -0.58 | 0.00 0.00 0.02 | 0.00 0.01", "Si7 | -0.87 -0.50 -3.43 | 0.00 0.00 0.04 | 0.00 0.01", "Si8 | -1.14 -0.66 1.94 | 0.03 0.02 -0.02 | 0.00 0.41", "C1 | -0.89 -2.35 1.30 | -0.04 -0.05 0.01 | 0.00 0.04", "C2 | -2.48 0.40 1.30 | -0.06 -0.01 0.01 | 0.00 0.04", "C3 | -0.88 -0.51 3.74 | -0.04 -0.02 0.04 | 0.00 0.04", "Si9 | -4.03 -0.52 1.90 | -0.01 0.00 0.00 | 0.00 0.03", "Si10 | -2.47 -3.23 1.90 | 0.00 -0.01 0.00 | 0.00 0.03", "Si11 | -2.46 -1.42 4.41 | 0.00 0.00 0.00 | 0.00 0.03"]}, "curves_in_HSE06": {"columns": "x | Q in u½Å | the cell's energy in eV above its own minimum, of O_C–Si_C(+2) | of O_C–Si_C(+1). Brackets mark a point that the curve leaves out, as one charge's electrons are changing their state there or before it, and a dash one that wasn't obtained.", "points": ["-2.11 | -3.10 | 2.615 | (3.215)", "-1.56 | -2.30 | 1.406 | (2.114)", "-1.03 | -1.52 | 0.605 | 1.329", "-0.51 | -0.75 | 0.145 | 0.775", "0.00 | 0.00 | 0.000 | 0.385", "0.25 | 0.37 | 0.034 | 0.231", "0.50 | 0.73 | 0.134 | 0.109", "0.75 | 1.10 | 0.297 | 0.029", "1.00 | 1.47 | 0.521 | 0.000", "1.56 | 2.29 | 1.218 | 0.158", "2.08 | 3.05 | 2.092 | 0.609", "2.62 | 3.85 | 3.214 | 1.403", "3.20 | 4.69 | 4.643 | 2.605"]}, "host_crystal": {"primitive_cell_Å": ["3.0779 0.0000 0.0000", "-1.5390 2.6655 0.0000", "0.0000 0.0000 10.0772"], "supercell_matrix": [[0, 4, 0], [2, -1, -1], [-5, -2, 0]], "nearest_image_Å": 12.3, "means_over_directions_in_r²SCAN": {"optical_permittivity": 6.64, "static_permittivity": 10.0, "mean_longitudinal_optical_phonon_meV": 121}, "masses_of_one_band_and_valley_in_HSE06": {"electron": {"density_of_states": 0.35, "harmonic_mean": 0.34}, "hole": {"density_of_states": 1.6, "harmonic_mean": 0.68}}}, "notes_on_the_results": {"notes_with_values_in_HSE06_unless_they_name_another_method": ["O_C–Si_C(+1) is never the lowest charge (a negative U), by at least 0.16 eV: +2 and 0 are equal at 1.58 eV from the valence band's edge, though their lowest states and its own aren't all on one kind of site.", "In HSE06, DD-r²SCAN and r²SCAN the level stops moving along the line before it reaches the conduction band. An excited state, which an extended curve may follow, or other motions could still take it there, so this doesn't show that electrons are captured slowly."]}, "run_times": ["HSE06 relaxation and search for lower electronic states in our DFT code, 3 runs (160 atoms): 24 to 35 s each on one H100.", "HSE06 in our DFT code: both charges' relaxations, the points of both curves, and the searches for lower electronic states (160 atoms): 194 s on one H100.", "HSE06 relaxation of the perfect supercell, and band edges in the primitive cell, in our DFT code (160 atoms): 17 s on one H200.", "HSE06 electron–phonon couplings with the band edges in our DFT code (160 atoms): 139 s on one H100.", "DD-r²SCAN in our DFT code: both charges' relaxations, the points of both curves, and the searches for lower electronic states (160 atoms): 332 s on one H100.", "DD-r²SCAN relaxation of the perfect supercell, and band edges in the primitive cell, in our DFT code (160 atoms): 22 s on one H200.", "HISS in our DFT code: both charges' relaxations, the points of both curves, and the searches for lower electronic states (160 atoms): 260 s on one H100.", "HISS relaxation of the perfect supercell, and band edges in the primitive cell, in our DFT code (160 atoms): 24 s on one H200.", "r²SCAN in our DFT code: both charges' relaxations, the points of both curves, and the searches for lower electronic states (160 atoms): 1,457 s on 32 vCPUs (AMD EPYC 9755).", "r²SCAN relaxation of the perfect supercell, and band edges in the primitive cell, in our DFT code (160 atoms): 27 s on 32 vCPUs (AMD EPYC)."]}